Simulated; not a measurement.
{"formula": "FeRuSi2", "space_group": "P4/mmm", "property": "magnetic ordering temperature, exchange couplings and magnons", "method": {"name": "r²SCAN linear response, with a classical Monte Carlo", "program": "The DFT code and UppASD 6.0.2"}, "notes": ["The spins are turned slightly, with all the electrons free to relax, and the energy is mapped on E = −Σ J e·e over pairs of unit vectors, so a positive J favours parallel spins.", "The model leaves out anisotropy, which can hold a collinear order against a small gain.", "The Curie–Weiss temperature is much rougher than an ordering temperature, and can have the wrong sign where couplings compete.", "A coupling's neighbours are the number of such pairs that an atom of its first site has, on average.", "The remaining notes are on the crystal's structure and ground state.", "r²SCAN puts the magnetic metals Cr, Fe and Co too low in energy beside many of their compounds, so one that has been made can seem unstable, most of all where that element is among its competing phases.", "r²SCAN can give a metal moments that are too large, or that the real one lacks, and can choose the wrong order."], "caution": "Some of these results are doubtful; see the notes after them.", "values": {"neel_temperature_K": null, "mean_field_temperature_K": null, "curie_weiss_temperature_K": -115, "model_keeps_the_order": false, "magnon_bandwidth_meV": null, "mean_spins_by_hirshfeld_partitioning_μB": {"Fe": 0.55}, "chief_couplings": [{"pair": "Fe–Fe", "distance_Å": 2.84, "neighbours": 2, "spins": "opposed", "J_meV": -4.96}, {"pair": "Fe–Fe", "distance_Å": 2.84, "neighbours": 2, "spins": "parallel", "J_meV": -2.64}, {"pair": "Fe–Fe", "distance_Å": 4.02, "neighbours": 4, "spins": "opposed", "J_meV": -6.62}, {"pair": "Fe–Fe", "distance_Å": 5.63, "neighbours": 2, "spins": "parallel", "J_meV": -1.64}, {"pair": "Fe–Fe", "distance_Å": 5.68, "neighbours": 2, "spins": "parallel", "J_meV": 6.51}, {"pair": "Fe–Fe", "distance_Å": 5.68, "neighbours": 2, "spins": "parallel", "J_meV": 0.8}, {"pair": "Fe–Fe", "distance_Å": 6.35, "neighbours": 4, "spins": "parallel", "J_meV": -0.63}, {"pair": "Fe–Fe", "distance_Å": 6.35, "neighbours": 4, "spins": "opposed", "J_meV": 0.43}]}, "structure": {"cell": {"a": 2.839, "c": 5.633}, "sites": [["Fe", "1a", 0, 0, 0], ["Ru", "1b", 0, 0, 0.5], ["Si", "2h", 0.5, 0.5, 0.2353]], "relaxed_in": "r²SCAN", "starting_structure": "a calculated one from the Alexandria database"}, "ground_state": {"method": "r²SCAN", "program": "dft", "energy_above_hull_meV_per_atom": 60, "magnetic_order": "antiferromagnetic"}, "notes_on_the_results": {"notes": ["The state that began with all its spins parallel lies 14 meV per spin above this order in r²SCAN, which is far less than in the model. So its spins don't follow the model, and none of these values can be relied on.", "In this calculation it is a metal. The spins of Fe are given the atoms' own moments, by Hirshfeld's partitioning, since the DFT code's figure for the moment that turns with each is much smaller, or of the other sign. The magnons depend on that choice, and are rough.", "All of one atom's couplings add up to: Fe +39.4 meV. In such a sum each counts as positive where it favours this order. The model fades them out between 12 and 24 Å, and each sum is of the faded ones, though the chief couplings are given whole. Pairs that the crystal's symmetry relates have different couplings in this order, which no Heisenberg model on a rigid lattice would give. One cause may be that the order strains the cell, so that the pairs' lengths differ from those listed by up to 0.03 Å. The couplings are therefore averaged, and then add up to: Fe +38.1 meV. In the model, parallel spins lie 34 meV per spin above this order, with the structure held.", "Cooled in UppASD, the model ends in a spiral or canted state, 2.5 meV per spin below this order. That gain is 11.6% of the cooled state's energy. In that state the Fe–Fe pairs at 5.63 Å that are parallel in this order have a mean cosine of −1.00, and the Fe–Fe pairs at 8.00 Å that are parallel in this order have a mean cosine of −1.00. That is for the averaged couplings. With those that were calculated, a small turn lowers this order's energy markedly, so a canted state or another order may lie lower.", "In a classical Monte Carlo (UppASD) the cooled state orders at 115 K, against 167 K in mean field. Since that state isn't the collinear order that was calculated, neither of its temperatures is given as a value. Couplings from small turns may not hold so far from the calculated order, so they suggest only that turning some spins would lower it. Moments this small change their size as they turn, which the model leaves out, so the temperatures may be wrong by a factor of two or more.", "The response is on a k-mesh of 1,000 points, with a smearing of 0.1 eV.", "A metal's distant couplings converge slowly. In our test on 142 metals of up to 16 atoms, by the force theorem, a k-mesh 1.5 times as fine, with the couplings faded out by 36 Å, changed the mean-field temperature by a median 1%. It changed those stiffnesses and magnon speeds that we would give as values by a median 3%, and one in ten by over 14%, and it reversed the order's stability against small turns in 9 of the metals.", "The remaining notes are on the crystal's structure and ground state.", "In its magnetic order, a distortion strains the crystal by up to 0.5%, which is averaged out in the structure that is given."]}, "run_times": {"this_property": ["r²SCAN single point (8 atoms, 160 k-points, spin-polarised, light settings): 6 s on 4 vCPUs (AMD EPYC).", "r²SCAN single point with exchange couplings (8 atoms, 1,000 k-points, spin-polarised): 7.4 min on 8 vCPUs (Intel Xeon).", "UppASD, classical Heisenberg Monte Carlo temperature scan with the model's ground state (2 spins and 1,280 couplings per cell, supercells of some thousands of spins): 5.5 min on 4 vCPUs (AMD EPYC).", "Together these used 82 vCPU-minutes."]}}